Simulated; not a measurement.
{"formula": "MgTiPt2", "space_group": "P4/mmm", "property": "optical response and colour of a metal", "method": {"name": "r²SCAN", "program": "dft", "known_error": "In our tests on 21 metals, its reflectance near 633 nm missed the measured one by 4 percentage points in the median, but by 19 to 28 in copper, TiN and AuAl₂, and in an earlier test by 38 in VN."}, "notes": ["The spectrum is that of independent particles, without local fields or spin–orbit coupling. The free electrons' damping isn't calculated, but taken as 0.1 eV. The transitions between bands are smeared by 0.1 eV, and their lifetimes, which would smooth peaks and dips, are left out.", "A reflectance is a flat surface's at normal incidence, and the colour is that of its mirror reflection in daylight. They and ε are means over polarisations. The film is free-standing and has that mean ε, and the sunlight is AM1.5G. The sphere is far smaller than the wavelength, and a value for a range is a mean over photon energy.", "These are the figures of the magnetic order that is given, and can change much with that order. The plasma energy and colour can be far off if the moments are false.", "The lowest plasmon is taken as the first energy at which ε₁ rises through zero with an ε₂ under 2, or under 5 if that zero is sharp. The strongest peak of energy loss can lie far higher. Over 8 eV ε₁ often grazes zero, so the plasmon can be many eV wide, and another zero could have counted. Its energy hasn't been tested against measurement.", "The remaining notes are on the crystal's structure and ground state.", "r²SCAN can give a metal moments that are too large, or that the real one lacks, and can choose the wrong order."], "caution": "The crystal's structure or ground state is in some doubt; see the notes after the results.", "values": {"unscreened_plasma_energy_of_free_electrons_eV": 4.49, "least_unscreened_plasma_energy_over_polarisations_eV": 4.26, "polarisation_of_plasmon_and_onset": "along c", "lowest_plasmon_eV": 10.97, "interband_onset_eV": null, "reflectance_percent": {"450 nm": 50, "550 nm": 57, "633 nm": 63, "650 nm": 64}, "permittivity_at_633_nm": {"ε1": -8.0, "ε2": 19}, "interband_ε2": {"0.5 eV": 55, "0.75 eV": 61, "1 eV": 47, "1.25 eV": 38, "1.5 eV": 32, "2 eV": 18, "3 eV": 13, "5 eV": 10}, "plasmonic_quality_−ε1/ε2_at_633_nm": 0.42, "colour_CIELAB": {"L*": 81, "a*": 1, "b*": 8, "C*": 8}, "sunlight_absorbed_by_an_opaque_piece_percent": 37, "daylight_through_a_10_nm_film_percent": 26, "width_of_hyperbolic_range_eV": 0.0, "absorption_of_a_small_sphere_in_water_um2_per_um3": {"400 to 700 nm": 18, "700 to 1350 nm": 3.9}, "mean_interband_ε2_from_800_to_2500_nm": 47}, "structure": {"cell": {"a": 2.896, "c": 7.371}, "sites": [["Mg", "1a", 0, 0, 0], ["Ti", "1b", 0, 0, 0.5], ["Pt", "2h", 0.5, 0.5, 0.2545]], "relaxed_in": "r²SCAN", "starting_structure": "a calculated one from the Alexandria database"}, "ground_state": {"method": "r²SCAN", "program": "dft", "energy_above_hull_meV_per_atom": 0, "magnetic_order": "antiferromagnetic", "kind_of_order_is_decided_in_this_method": false}, "notes_on_the_results": {"notes": ["The free electrons' plasma energy is 4.49 eV (4.3 across c and 4.9 along c). The plasmon is given for light polarised along c, where the crystal conducts best. That polarisation's ε₁ first rises through zero at 3.08 eV, but with an ε₂ of 7.1 that is too damped to count as a plasmon. The lowest zero that is sharp, or has little loss, is the plasmon at 10.97 eV.", "For light polarised along c, the ε₂ of the transitions between bands is already over 1 at 0.3 eV, the lowest energy that is looked at, so no onset is given. A clear window, in which it stays under 1 just above the plasmon, is looked for only where the plasmon lies under 5 eV.", "At 633 nm, by axis, ε is −4.5 + 20i across c and −15 + 16i along c. Depending on the polarisation, it reflects 58% across c and 72% along c, a contrast of 14 points.", "The absorption of a small sphere of it in water has no strong, clear peak between 0.5 and 5 eV, but rises to 53 μm² per μm³ by 5 eV. The sphere's plasmon needs ε₁ near −3.5 and a small ε₂.", "From 3.14 eV to 4.91 eV, ε₁ is negative for one polarisation and positive for another, and that is the widest of several such stretches. But to count as hyperbolic it has to be larger in size than ε₂ in both, and no such range is 0.05 eV wide. Within that stretch it comes nearest at 4.13 eV, where ε is −3.3 + 12i across c and 2.7 + 9.6i along c.", "The remaining notes are on the crystal's structure and ground state.", "Learned potentials relaxed some other structures of this formula and put them higher, and DFT didn't calculate them, so one may still be lower.", "The magnetic order is undecided, since the lowest states are too close to rank with confidence."]}, "run_times": {"this_property": ["r²SCAN single point with independent-particle optics (8 atoms, 1,734 k-points, 867-point k-mesh for the optics, 128 bands, k·p interpolation between the k-points, spin-polarised): 82 s on 16 vCPUs (AMD EPYC)."]}}